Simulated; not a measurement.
{"molecule": "La(NH2)(OiPr)2", "what": "How amidodiisopropoxolanthanum ionises, takes up an electron and breaks into ions, in the gas", "formula": "C6H16LaNO2", "ligands": {"NH2": "amido", "OiPr": "isopropoxo"}, "about": "Each species is calculated as one molecule in vacuum, in its lowest form found. Molecules are chosen to fill series, and some have never been made.", "series": ["The ions of M(NH2)(OiPr)2, in the gas", "The ions of La(OiPr)2X, in the gas", "The ions of La(NH2)X2, in the gas", "Ions by the loss of NH2 from M(NH2)(OiPr)2, in the gas", "Ions by the loss of X from La(OiPr)2X, in the gas", "Ions by the loss of NH2 from La(NH2)X2, in the gas", "Ions by the loss of OiPr from M(NH2)(OiPr)2, in the gas", "Ions by the loss of OiPr from La(OiPr)2X, in the gas", "Ions by the loss of X from La(NH2)X2, in the gas"], "method": {"program": "PySCF 2.15.1, with density fitting. Our own code converges most of its orbitals, by direct minimisation, moves the atoms, and does some of its sums in a faster order.", "structures": "Relaxed in ωB97X-D3(BJ) and def2-TZVP (def2-SVP on C and H past 12 atoms), with core potentials beyond Kr, and with diffuse s and p functions for an anion. Differences of its forces gave the harmonic vibrations. Hirshfeld's charges and spins rest on spherical, spin-restricted Hartree–Fock atoms in their ground configurations, with fractional fillings.", "search": "A neutral's shapes, conformers and spins were searched with the learned potential OrbMol-v2, and then with DFT. Each ion was relaxed in its likely spins, first in def2-SVP, from the neutral's structure, from forms that the potential proposed and, with up to 8 atoms, from stretched and bent ones. It's the lowest form that any start reached, even if its bonds changed. Other isomers weren't searched for, and may lie lower.", "energies": "Differences of single points on those structures, with all electrons and scalar relativity (X2C), in x2c-TZVPPall with diffuse s, p and d functions (on H, x2c-TZVPall with a diffuse s). Each electronic state is the lowest found in ωB97X-D3(BJ), and the other methods start from it. Open shells are unrestricted, and so is a singlet where that was found to lower it. The main method is ωB97M-V, whose VV10 term is added after convergence, and B2GP-PLYP is a double hybrid. Each species has the spin that is lowest in ωB97M-V, unless all three other functionals put another lower. PBE0, and r²SCAN more so, tend to spread a hole or an extra electron too widely, which makes such ions too stable. An anion counts only if it holds its electron, in ωB97M-V and at its own structure, since the energy of one that doesn't depends on the basis.", "shared_terms": "Every method's value includes the same spin–orbit shift, from two-component X2C with Boettger's screening, in a split-valence basis, with 30% exact and 70% non-collinear Slater exchange, whose spin part is scaled where a transition metal's spin would otherwise change. In tests that scaling itself lowered a state by up to 0.14 eV (2% of an ionisation energy), and which states had it isn't recorded. The shift can also miss much of a degenerate level's lowering, which matters most in small radicals of heavy metals. Adiabatic values and thresholds are for 0 K, with the same unscaled zero-point energies. Vertical ones have none. An affinity is positive where the anion lies below the neutral.", "neutrals_whose_search_was_refined_in_PBE0-D3(BJ)_in_dft": ["La(NH2)(OiPr)2", "La(OiPr)2", "NH2", "OiPr"]}, "checks_against_measurements": ["On 24 measured vertical ionisation energies of transition metals' compounds (d⁰ and d¹⁰ halides and oxides, metallocenes and two carbonyls), ωB97M-V is off by a mean of 0.22 eV (2.3%), which passes the limit of 5% that was set beforehand, as do its trends. It had no case like this one, so this counts as unchecked.", "On 23 measured adiabatic ionisation energies of transition metals' compounds (small oxides, carbonyls, Cp compounds and three monofluorides), ωB97M-V is off by a mean of 0.22 eV (2.9%), which passes the limit of 5% that was set beforehand, as do its trends. It had no case like this one, so this counts as unchecked.", "On 36 measured adiabatic electron affinities of transition metals' compounds (mostly oxides and carbonyls, with only two halides), ωB97M-V is off by a mean of 0.20 eV (9.8%), which passes the limit of 12% that was set beforehand, as do its trends. It had no case like this one, so this counts as unchecked.", "On 14 measured vertical detachment energies (two thirds of them of metal halides' closed-shell anions), ωB97M-V is off by a mean of 0.13 eV (2.7%), but that is too few to judge. It gave no value for 1 more. Its mean signed error is -2.0%, and its largest is 0.22 eV. Its differences between related molecules are 17% off, and 5 of the 5 that are clearly not zero have the right sign. The other methods' mean errors are PBE0-D3(BJ) 11.1% on 14, r²SCAN-D4 15.0% on 14, B2GP-PLYP-D3(BJ) 5.4% on 14, CCSD(T) 1.2% on 14.", "On 16 measured thresholds of dissociative ionisation (of halomethanes, three hydrides and three carbonyls), ωB97M-V is off by a mean of 0.25 eV (2.1%), which passes the limit of 3% that was set beforehand, as do its trends. It had no case like this one, so this counts as unchecked.", "Vertical affinities and the other thresholds have no check of their own."], "check_of_the_search": "120 of these molecules, of up to 25 atoms, were drawn at random and calculated again from other starts, with twice the search. Of 63 main-group ones, 59 kept their ionisation energies and adiabatic affinity within 0.05 eV (about 0.5% of an ionisation energy), and in 1 a value changed by over 0.2 eV or only one search found the ion. Of 57 with a transition metal, 54 kept their ionisation energies and adiabatic affinity within 0.05 eV (about 0.5% of an ionisation energy), and in none a value changed by over 0.2 eV or only one search found the ion.", "check_in_a_second_code": "Psi4 1.11 repeated ωB97M-V's single points for 56 small molecules drawn at random, from its own first guess and with no search for the electronic state. Of 99 adiabatic ionisation energies and affinities, 88 agree within 0.02 eV (about 0.2% of an ionisation energy, or 1% of an affinity), and 9 differ by over 0.1 eV. In 8 of those Psi4's total energies are the higher, as they would be if it stopped in a higher state. The median difference is 0.3 meV. ", "ionisation": {"vertical_ionisation_energy": {"eV": {"ωB97M-V": 8.36, "PBE0-D3(BJ)": 8.0, "r²SCAN-D4": 7.64, "B2GP-PLYP-D3(BJ)": 8.28}, "agreement": "They agree on its sign, and span 0.72 eV (9% of ωB97M-V's).", "of_which_eV": {"spin–orbit": 0.0}}, "adiabatic_ionisation_energy": {"eV": {"ωB97M-V": 7.43, "PBE0-D3(BJ)": 7.29, "r²SCAN-D4": 7.18, "B2GP-PLYP-D3(BJ)": 7.36}, "agreement": "They agree on its sign, and span 0.25 eV (3% of ωB97M-V's).", "of_which_eV": {"zero-point": 0.01, "spin–orbit": 0.0}}, "the_ion's_relaxation_from_the_neutral's_structure_in_ωB97M-V_eV": -0.93, "the_orbital_that_is_emptied_in_ωB97M-V": {"percent_on": {"N 2p": 87, "La 5d": 7}, "rms_radius_Å": 1.4, "without_that_electron_it_is_a": "doublet"}}, "attachment": {"vertical_electron_affinity": {"eV": {"ωB97M-V": 0.2, "PBE0-D3(BJ)": 0.37, "r²SCAN-D4": 0.38, "B2GP-PLYP-D3(BJ)": 0.3}, "agreement": "They agree on its sign, and span 0.18 eV (90% of ωB97M-V's).", "of_which_eV": {"spin–orbit": 0.0}}, "adiabatic_electron_affinity": {"eV": {"ωB97M-V": 0.31, "PBE0-D3(BJ)": 0.46, "r²SCAN-D4": 0.48, "B2GP-PLYP-D3(BJ)": 0.42}, "agreement": "They agree on its sign, and span 0.17 eV (55% of ωB97M-V's).", "of_which_eV": {"zero-point": 0.05, "spin–orbit": 0.0}}, "anion's_vertical_detachment_energy": {"eV": {"ωB97M-V": 0.43, "PBE0-D3(BJ)": 0.58, "r²SCAN-D4": 0.56, "B2GP-PLYP-D3(BJ)": 0.53}, "agreement": "They agree on its sign, and span 0.15 eV (35% of ωB97M-V's).", "of_which_eV": {"spin–orbit": 0.0}}, "the_ion's_relaxation_from_the_neutral's_structure_in_ωB97M-V_eV": -0.06, "the_extra_electron's_orbital_in_the_relaxed_anion_in_ωB97M-V": {"percent_on": {"La 6s": 46, "La 5d": 15, "beyond the free atoms' filled and partly filled shells": 37}, "rms_radius_Å": 3.4, "without_that_electron_it_is_a": "singlet"}}, "breaking": {"a_threshold_is": "The least energy that an electron has to bring, for two parts at rest in their lowest forms. An ion can appear later than that, since no barrier or rate of breaking is calculated, and attachment happens only at the molecule's resonances, which aren't calculated either. A negative threshold means that the step gives out energy. To break a bond into neutrals or an ion pair, an electron usually has to excite the molecule first, which can take several eV more than the energy given. Only the breaks that are listed were calculated, and another, such as one within a ligand or the loss of H2 or HX, may need less.", "breaks": [{"parts": [{"species": "La(OiPr)2", "name": "diisopropoxolanthanum", "spins": {"La(OiPr)2": "doublet", "La(OiPr)2⁺": "singlet", "La(OiPr)2⁻": "singlet"}, "in_ωB97M-V_eV": {"adiabatic ionisation energy": 4.64, "adiabatic electron affinity": 0.67}}, {"species": "NH2", "name": "amino radical", "spins": {"NH2": "doublet", "NH2⁺": "triplet", "NH2⁻": "singlet"}, "in_ωB97M-V_eV": {"adiabatic ionisation energy": 11.11, "adiabatic electron affinity": 0.67}}], "thresholds": [{"bond dissociation energy at 0 K": "La(NH2)(OiPr)2 → La(OiPr)2 + NH2", "eV": {"ωB97M-V": 3.92, "PBE0-D3(BJ)": 3.69, "r²SCAN-D4": 3.61, "B2GP-PLYP-D3(BJ)": 3.78}, "agreement": "They agree on its sign, and span 0.31 eV (8% of ωB97M-V's).", "of_which_eV": {"zero-point": -0.11, "spin–orbit": 0.0}}, {"dissociative ionisation": "e⁻ + La(NH2)(OiPr)2 → La(OiPr)2⁺ + NH2 + 2 e⁻", "eV": {"ωB97M-V": 8.56, "PBE0-D3(BJ)": 8.41, "r²SCAN-D4": 8.3, "B2GP-PLYP-D3(BJ)": 8.49}, "agreement": "They agree on its sign, and span 0.26 eV (3% of ωB97M-V's).", "of_which_eV": {"zero-point": -0.08, "spin–orbit": 0.01}, "dissociation_energy_of_La(NH2)(OiPr)2⁺_into_these_in_ωB97M-V_eV": 1.13}, {"dissociative ionisation": "e⁻ + La(NH2)(OiPr)2 → La(OiPr)2 + NH2⁺ + 2 e⁻", "eV": {"ωB97M-V": 15.03, "PBE0-D3(BJ)": 14.78, "r²SCAN-D4": 14.69, "B2GP-PLYP-D3(BJ)": 14.86}, "agreement": "They agree on its sign, and span 0.34 eV (2% of ωB97M-V's).", "of_which_eV": {"zero-point": -0.17, "spin–orbit": 0.0}, "dissociation_energy_of_La(NH2)(OiPr)2⁺_into_these_in_ωB97M-V_eV": 7.61}, {"dissociative attachment": "e⁻ + La(NH2)(OiPr)2 → La(OiPr)2⁻ + NH2", "eV": {"ωB97M-V": 3.26, "PBE0-D3(BJ)": 3.11, "r²SCAN-D4": 3.12, "B2GP-PLYP-D3(BJ)": 3.13}, "agreement": "They agree on its sign, and span 0.15 eV (5% of ωB97M-V's).", "of_which_eV": {"zero-point": -0.14, "spin–orbit": -0.02}, "dissociation_energy_of_La(NH2)(OiPr)2⁻_into_these_in_ωB97M-V_eV": 3.57}, {"dissociative attachment": "e⁻ + La(NH2)(OiPr)2 → La(OiPr)2 + NH2⁻", "eV": {"ωB97M-V": 3.25, "PBE0-D3(BJ)": 3.15, "r²SCAN-D4": 3.07, "B2GP-PLYP-D3(BJ)": 3.13}, "agreement": "They agree on its sign, and span 0.18 eV (6% of ωB97M-V's).", "of_which_eV": {"zero-point": -0.12, "spin–orbit": 0.0}, "dissociation_energy_of_La(NH2)(OiPr)2⁻_into_these_in_ωB97M-V_eV": 3.57}, {"ion pair": "e⁻ + La(NH2)(OiPr)2 → La(OiPr)2⁺ + NH2⁻ + e⁻", "eV": {"ωB97M-V": 7.89, "PBE0-D3(BJ)": 7.87, "r²SCAN-D4": 7.77, "B2GP-PLYP-D3(BJ)": 7.85}, "agreement": "They agree on its sign, and span 0.12 eV (2% of ωB97M-V's).", "of_which_eV": {"zero-point": -0.09, "spin–orbit": 0.01}}]}, {"parts": [{"species": "La(NH2)(OiPr)", "name": "amido(isopropoxo)lanthanum", "spins": {"La(NH2)(OiPr)": "doublet", "La(NH2)(OiPr)⁺": "singlet", "La(NH2)(OiPr)⁻": "singlet"}, "in_ωB97M-V_eV": {"adiabatic ionisation energy": 4.67, "adiabatic electron affinity": 0.64}}, {"species": "OiPr", "name": "isopropoxyl radical", "spins": {"OiPr": "doublet", "OiPr⁺": "singlet", "OiPr⁻": "singlet"}, "in_ωB97M-V_eV": {"adiabatic ionisation energy, to OiPr⁺ (rearranged)": 5.56, "adiabatic electron affinity": 1.72}, "notes": ["OiPr⁺ has 1 stretched or broken C–H bond (1.89 Å) and 1 new O–H contact at a bonding distance (0.98 Å).", "In the search's def2-SVP, the lowest form with the neutral's bonds is a triplet 4.2 eV higher, which may not be a minimum."]}], "thresholds": [{"bond dissociation energy at 0 K": "La(NH2)(OiPr)2 → La(NH2)(OiPr) + OiPr", "eV": {"ωB97M-V": 4.82, "PBE0-D3(BJ)": 4.54, "r²SCAN-D4": 4.51, "B2GP-PLYP-D3(BJ)": 4.78}, "agreement": "They agree on its sign, and span 0.31 eV (6% of ωB97M-V's).", "of_which_eV": {"zero-point": -0.06, "spin–orbit": 0.0}}, {"dissociative ionisation": "e⁻ + La(NH2)(OiPr)2 → La(NH2)(OiPr)⁺ + OiPr + 2 e⁻", "eV": {"ωB97M-V": 9.49, "PBE0-D3(BJ)": 9.3, "r²SCAN-D4": 9.23, "B2GP-PLYP-D3(BJ)": 9.55}, "agreement": "They agree on its sign, and span 0.32 eV (3% of ωB97M-V's).", "of_which_eV": {"zero-point": -0.03, "spin–orbit": 0.0}, "dissociation_energy_of_La(NH2)(OiPr)2⁺_into_these_in_ωB97M-V_eV": 2.06}, {"dissociative ionisation": "e⁻ + La(NH2)(OiPr)2 → La(NH2)(OiPr) + OiPr⁺ (rearranged) + 2 e⁻", "eV": {"ωB97M-V": 10.38, "PBE0-D3(BJ)": 10.2, "r²SCAN-D4": 10.19, "B2GP-PLYP-D3(BJ)": 10.37}, "agreement": "They agree on its sign, and span 0.19 eV (2% of ωB97M-V's).", "of_which_eV": {"zero-point": -0.01, "spin–orbit": 0.0}, "dissociation_energy_of_La(NH2)(OiPr)2⁺_into_these_in_ωB97M-V_eV": 2.95}, {"dissociative attachment": "e⁻ + La(NH2)(OiPr)2 → La(NH2)(OiPr)⁻ + OiPr", "eV": {"ωB97M-V": 4.18, "PBE0-D3(BJ)": 3.99, "r²SCAN-D4": 4.06, "B2GP-PLYP-D3(BJ)": 4.15}, "agreement": "They agree on its sign, and span 0.19 eV (5% of ωB97M-V's).", "of_which_eV": {"zero-point": -0.1, "spin–orbit": 0.0}, "dissociation_energy_of_La(NH2)(OiPr)2⁻_into_these_in_ωB97M-V_eV": 4.49}, {"dissociative attachment": "e⁻ + La(NH2)(OiPr)2 → La(NH2)(OiPr) + OiPr⁻", "eV": {"ωB97M-V": 3.09, "PBE0-D3(BJ)": 2.92, "r²SCAN-D4": 2.84, "B2GP-PLYP-D3(BJ)": 3.0}, "agreement": "They agree on its sign, and span 0.25 eV (8% of ωB97M-V's).", "of_which_eV": {"zero-point": -0.11, "spin–orbit": 0.0}, "dissociation_energy_of_La(NH2)(OiPr)2⁻_into_these_in_ωB97M-V_eV": 3.41}, {"ion pair": "e⁻ + La(NH2)(OiPr)2 → La(NH2)(OiPr)⁺ + OiPr⁻ + e⁻", "eV": {"ωB97M-V": 7.76, "PBE0-D3(BJ)": 7.67, "r²SCAN-D4": 7.56, "B2GP-PLYP-D3(BJ)": 7.77}, "agreement": "They agree on its sign, and span 0.21 eV (3% of ωB97M-V's).", "of_which_eV": {"zero-point": -0.08, "spin–orbit": 0.0}}]}], "notes": ["In ωB97M-V the lowest dissociative ionisation here is e⁻ + La(NH2)(OiPr)2 → La(OiPr)2⁺ + NH2 + 2 e⁻, at 8.56 eV. It's the lowest in the other methods too.", "In ωB97M-V the lowest dissociative attachment here is e⁻ + La(NH2)(OiPr)2 → La(NH2)(OiPr) + OiPr⁻, at 3.09 eV. It's the lowest in the other methods too."]}, "structures": [{"species": "La(NH2)(OiPr)2", "spin": "singlet", "in_ωB97X-D3(BJ)": {"parts": [{"part": "La", "count": 1, "Hirshfeld_charge_e": 0.99}, {"part": "NH2", "count": 1, "distances_Å": {"La–N": 2.317}, "Hirshfeld_charge_e": -0.32}, {"part": "OiPr", "count": 2, "distances_Å": {"La–O": 2.192}, "Hirshfeld_charge_e": -0.34}], "angles_degrees": {"N–La–O": [114], "O–La–O": [120]}, "zero_point_energy_eV": 5.957, "atoms_Å": "La 0.000 0.000 0.000; N 1.591 -0.202 -1.672; H 1.591 0.270 -2.571; H 2.491 -0.668 -1.608; C -1.561 3.896 -1.187; C -2.109 2.874 -0.191; C -2.086 3.414 1.241; O -1.381 1.680 -0.270; H -1.586 3.485 -2.209; H -0.514 4.139 -0.941; H -2.147 4.829 -1.173; H -3.165 2.664 -0.461; H -2.689 4.332 1.340; H -2.484 2.661 1.940; H -1.050 3.648 1.539; C 2.156 0.546 3.610; C 1.089 -0.519 3.353; C -0.145 -0.301 4.229; O 0.730 -0.523 1.999; H 1.750 1.547 3.385; H 3.031 0.374 2.964; H 2.492 0.539 4.660; H 1.524 -1.508 3.609; H 0.107 -0.330 5.302; H -0.597 0.680 4.006; H -0.898 -1.081 4.031"}}, {"species": "La(NH2)(OiPr)2⁺", "spin": "doublet", "⟨S²⟩_in_ωB97M-V": 0.75, "starts_relaxed": {"by the learned potential": 38, "by DFT": 3}, "in_ωB97X-D3(BJ)": {"parts": [{"part": "La", "count": 1, "Hirshfeld_charge_e": 1.15, "Hirshfeld_spin": 0.02}, {"part": "NH2", "count": 1, "distances_Å": {"La–N": 2.647}, "Hirshfeld_charge_e": 0.25, "Hirshfeld_spin": 0.95}, {"part": "OiPr", "count": 2, "distances_Å": {"La–O": 2.102}, "Hirshfeld_charge_e": -0.2, "Hirshfeld_spin": 0.02}], "angles_degrees": {"N–La–O": [88, 90], "O–La–O": [108]}, "zero_point_energy_eV": 5.963, "atoms_Å": "La 0.000 0.000 0.000; N -0.451 -2.366 -1.100; H -0.722 -3.124 -0.464; H -0.600 -2.715 -2.051; C -3.726 1.782 0.583; C -3.352 0.774 -0.497; C -4.005 -0.586 -0.278; O -1.937 0.616 -0.534; H -3.232 2.749 0.401; H -3.421 1.411 1.576; H -4.813 1.952 0.601; H -3.663 1.169 -1.481; H -5.102 -0.505 -0.287; H -3.710 -1.291 -1.072; H -3.701 -1.002 0.698; C -1.676 -0.676 3.693; C -0.617 -1.562 3.049; C -1.158 -2.936 2.670; O -0.100 -0.926 1.885; H -2.529 -0.539 3.008; H -1.260 0.313 3.938; H -2.053 -1.127 4.624; H 0.224 -1.690 3.754; H -1.527 -3.476 3.555; H -2.001 -2.831 1.965; H -0.369 -3.550 2.207"}}, {"species": "La(NH2)(OiPr)2⁻", "spin": "doublet", "⟨S²⟩_in_ωB97M-V": 0.75, "starts_relaxed": {"by the learned potential": 38, "by DFT": 3}, "in_ωB97X-D3(BJ)": {"parts": [{"part": "La", "count": 1, "Hirshfeld_charge_e": 0.24, "Hirshfeld_spin": 0.95}, {"part": "NH2", "count": 1, "distances_Å": {"La–N": 2.356}, "Hirshfeld_charge_e": -0.38, "Hirshfeld_spin": 0.01}, {"part": "OiPr", "count": 2, "distances_Å": {"La–O": 2.226}, "Hirshfeld_charge_e": -0.42, "Hirshfeld_spin": 0.02}], "angles_degrees": {"N–La–O": [106, 107], "O–La–O": [109]}, "zero_point_energy_eV": 5.905, "atoms_Å": "La 0.000 0.000 0.000; N 1.902 0.415 -1.327; H 1.953 1.020 -2.141; H 2.842 0.061 -1.179; C -1.097 4.146 -0.703; C -1.822 3.062 0.104; C -1.766 3.365 1.606; O -1.282 1.812 -0.164; H -1.152 3.913 -1.779; H -0.032 4.174 -0.417; H -1.535 5.146 -0.536; H -2.893 3.079 -0.201; H -2.222 4.342 1.848; H -2.298 2.581 2.168; H -0.717 3.373 1.947; C 2.161 1.127 3.465; C 1.118 0.005 3.406; C -0.079 0.319 4.311; O 0.704 -0.207 2.099; H 1.713 2.072 3.110; H 3.010 0.888 2.805; H 2.542 1.282 4.490; H 1.600 -0.920 3.798; H 0.226 0.450 5.365; H -0.572 1.245 3.970; H -0.816 -0.498 4.257"}}], "run_times": ["ωB97X-D3(BJ) relaxations of a neutral species, with its vibrations, and its single points in four functionals and with spin–orbit coupling, and its ions at that structure, its Hartree–Fock orbitals and its dipole in small fields, in PySCF, 2 runs (23 to 26 atoms): 1,917 to 2,197 s each on 16 vCPUs (Intel Xeon).", "search over the ions' shapes, conformers and spins, with the learned potential OrbMol-v2, 5 runs (3 to 26 atoms): 16 to 151 s each on 4 vCPUs (AMD EPYC).", "ωB97X-D3(BJ) relaxations of a cation, with its vibrations, and its single points in four functionals and with spin–orbit coupling, in PySCF, 2 runs (23 to 26 atoms): 646 to 1,715 s each on 16 vCPUs (AMD EPYC, Intel Xeon).", "ωB97X-D3(BJ) relaxations of an anion, with its vibrations, and its single points in four functionals and with spin–orbit coupling, in PySCF, 2 runs (23 to 26 atoms): 1,657 to 1,867 s each on 16 vCPUs (AMD EPYC, Intel Xeon).", "ωB97X-D3(BJ) relaxations of a neutral species, with its vibrations, and its single points in four functionals and with spin–orbit coupling, and its ions at that structure, its Hartree–Fock orbitals and its dipole in small fields, in PySCF, 2 runs (3 to 11 atoms): 36 to 657 s each on 4 vCPUs (AMD EPYC).", "ωB97X-D3(BJ) relaxations of a cation, with its vibrations, and its single points in four functionals and with spin–orbit coupling, in PySCF, 2 runs (3 to 11 atoms): 22 to 291 s each on 4 vCPUs (AMD EPYC).", "ωB97X-D3(BJ) relaxations of an anion, with its vibrations, and its single points in four functionals and with spin–orbit coupling, in PySCF, 2 runs (3 to 11 atoms): 26 to 451 s each on 4 vCPUs (AMD EPYC).", "search over shapes, conformers and spins, with the learned potential OrbMol-v2 (15 atoms): 34 s on 4 vCPUs (AMD EPYC).", "ωB97X-D3(BJ) relaxations of a neutral species, with its vibrations, and its single points in four functionals and with spin–orbit coupling, and its ions at that structure, its Hartree–Fock orbitals and its dipole in small fields, in PySCF (15 atoms): 1,042 s on 8 vCPUs (AMD EPYC).", "ωB97X-D3(BJ) relaxations of a cation, with its vibrations, and its single points in four functionals and with spin–orbit coupling, in PySCF (15 atoms): 381 s on 8 vCPUs (AMD EPYC).", "ωB97X-D3(BJ) relaxations of an anion, with its vibrations, and its single points in four functionals and with spin–orbit coupling, in PySCF (15 atoms): 1,052 s on 8 vCPUs (AMD EPYC)."]}